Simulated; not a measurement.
{"material": "amorphous SiO₂/largely crystalline HfO₂ with an oxide layer of 75% Ti and 25% Sn", "family": "dipole layers between amorphous silica and largely crystalline hafnia", "design": {"dopant": "Sn", "codopant": "Ti", "share": 75}, "added_cations_1e14_per_cm2": {"Sn": 1.81, "Ti": 5.44}, "method": "Learned potentials made this structure. NEP89 quenched the two films, and PET-MAD relaxed them, and then, with every mass set to 25 u, melted the middle of the stack at 5000 K, held it at 3200 K for 4.5 ps, cooled it to 1400 K in 9 ps and then to 100 K, and relaxed it. r²SCAN at 500 eV (PAW, Γ point, dipole correction) then relaxed it for up to 12 steps, towards 0.12 eV/Å. Atoms tagged 0 stayed where the potentials put them, and those tagged 2 moved as one body. The undoped stacks' and crystalline oxides' values were calculated beforehand in the DFT code, with the same PAW files. A threshold shift is the vacuum step of a blank, which is the same stack with a layer of HfO₂, less this stack's.", "check_against_measurements": "This method missed its check: for six elements, differences between mean shifts were 0.32 V off, where 0.25 was allowed and predicting no change gives 0.44. That supports a large change's direction, and not its size. The other quantities are unchecked. No measured shift was compared for Sn. Measured with Ti alone, in other stacks: about +0.25 V for 1 nm of its oxide (Maeng et al., Applied Physics Letters 96, 082905, 2010).", "limits": "There is no silicon channel, gate metal or fixed charge, and the layer was put at the interface by hand. The potentials have no explicit long-range electrostatics. PET-MAD's energies favour large dipoles more than r²SCAN's do, so it probably exaggerates differences between layers. The slab's free faces can set its gap. The melt's height is fixed by an assumed volume for each oxide, which the added thickness mostly repeats.", "note": "This is one small glass. Its step scatters from glass to glass by 0.6 to 1.2 V, depending on the layer, so only the mean of many is a prediction. A state's shares are as the DFT code divides it among the atoms, and another division would give other shares.", "zero_of_the_shifts": "The blank only adds HfO₂ to HfO₂, which should shift nothing, yet its vacuum step lies 0.26 ± 0.05 V from that of the stack with no layer, for an unknown cause. So the zero of these shifts is unsure by about that much, and those from the blank were mostly more negative than the measured ones. This layer's mean shift is negative from the blank and positive from the stack with no layer, so the calculation doesn't show which way it moves a threshold.", "threshold_shift_of_all_cells_V": {"mean": -0.15, "standard_error": 0.065, "cells": 123, "mean_from_the_stack_with_no_layer": 0.126}, "r2SCAN": {"vacuum_step_hafnia_less_silica_eV": -1.919, "slab_gap_eV": 3.166, "highest_filled_state_shares": {"O": 0.95, "Si": 0.02, "Hf": 0.03, "Ti": 0.01, "Sn": 0.0}, "lowest_empty_state_shares": {"O": 0.2, "Si": 0.0, "Hf": 0.03, "Ti": 0.76, "Sn": 0.01}, "threshold_shift_V": -0.466, "largest_force_left_eV_per_angstrom": 0.102, "dopants": {"Sn": {"effective_coordination_number": 4.78, "oxygen_bond_angstrom": 2.007, "share_of_its_oxygens_on_Si": 0.3, "share_of_its_oxygens_on_Hf": 0.7}, "Ti": {"effective_coordination_number": 4.39, "oxygen_bond_angstrom": 1.871, "share_of_its_oxygens_on_Si": 0.33, "share_of_its_oxygens_on_Hf": 0.48}}, "Si_O_Si_bridges": 42, "oxygens_on_one_Si": 13, "O_O_bonds": 0}, "structure_from_the_learned_potentials": {"cell_angstrom": [10.5, 10.5, 29.0], "elements": "O Si Si Si O O O Si O O O Si Si O Si O Si Si Si O Si O O Si O O O Si Si O O O O O Si O O Si O O Si O O O O Si O O Si O O O O Si O Si O O O Si Si O O Si O O O O O O O O Hf O O Hf O O O O Hf O O Hf Hf O Hf O O O Hf O Hf O O O O O Hf O Hf O O O Hf O O Hf O O Hf Hf O O Hf O O O O Hf Hf O O O O Hf O Hf O O Hf O O O Hf O O O Hf O Hf O O Hf O Ti Ti O O O O O O Sn Ti O O Ti Ti O O O O O O Ti Sn O", "tags": "111000111110010001101110010110011100010110000011001010110000011100100001212122111212211222111112212121112212111121222211221111222212112222221121111111111111111111111111", "positions_angstrom": [[3.685, 2.568, 11.92], [4.298, 3.936, 11.328], [6.36, 7.432, 9.1], [1.159, 3.825, 5.932], [6.919, 7.622, 5.948], [6.469, 1.469, 6.169], [10.298, 4.123, 9.879], [9.151, 3.646, 10.934], [9.545, 9.42, 17.063], [7.501, 0.195, 11.082], [1.195, 8.612, 12.458], [8.874, 3.632, 6.257], [10.361, 4.846, 8.433], [5.41, 1.191, 13.317], [3.841, 4.795, 5.736], [1.033, 4.197, 7.519], [7.846, 0.888, 6.846], [8.228, 1.063, 9.937], [4.34, 9.557, 10.012], [4.77, 3.497, 5.337], [6.83, 5.335, 11.408], [9.81, 0.814, 9.998], [9.285, 8.118, 13.706], [8.081, 8.376, 6.831], [1.217, 0.791, 8.169], [8.379, 4.978, 11.407], [1.856, 8.238, 7.349], [8.866, 6.881, 14.67], [0.501, 10.483, 9.353], [8.982, 2.022, 6.551], [10.392, 9.069, 8.801], [5.924, 3.993, 11.217], [3.916, 5.103, 12.418], [6.326, 5.993, 12.796], [2.26, 1.358, 7.066], [3.602, 4.779, 7.335], [3.718, 9.927, 8.559], [9.758, 7.856, 17.564], [2.317, 4.683, 5.143], [8.105, 2.658, 10.189], [4.193, 1.078, 12.224], [7.567, 8.204, 8.391], [1.594, 2.268, 5.917], [10.159, 4.002, 5.306], [4.715, 6.122, 5.414], [6.066, 3.047, 6.22], [0.393, 4.711, 16.56], [5.607, 8.636, 9.82], [0.318, 7.854, 7.825], [0.245, 6.421, 8.599], [3.358, 8.692, 10.969], [8.157, 9.908, 6.29], [1.554, 10.407, 10.557], [4.162, 3.597, 8.277], [2.973, 0.132, 12.754], [5.059, 5.343, 13.59], [7.372, 3.883, 5.696], [3.384, 2.216, 7.878], [7.768, 0.681, 8.432], [3.17, 9.232, 7.183], [5.41, 7.195, 6.424], [3.832, 4.057, 9.785], [6.7, 6.358, 10.2], [2.229, 9.562, 11.74], [5.585, 6.609, 7.939], [2.811, 0.039, 6.29], [4.718, 0.42, 10.822], [9.612, 7.793, 6.704], [8.996, 4.578, 7.58], [4.389, 8.449, 6.492], [5.712, 3.369, 7.792], [5.469, 3.883, 14.172], [4.266, 10.456, 23.428], [6.138, 8.895, 13.498], [5.738, 10.458, 22.043], [8.395, 10.177, 19.694], [2.973, 8.714, 23.8], [8.258, 6.956, 21.849], [2.179, 1.681, 20.149], [9.633, 4.805, 20.046], [2.649, 0.027, 16.017], [8.262, 3.457, 21.85], [2.203, 10.424, 18.032], [4.266, 3.457, 23.431], [6.85, 5.21, 22.334], [3.389, 1.913, 15.49], [3.156, 3.716, 19.735], [5.733, 6.958, 22.041], [0.167, 1.707, 23.851], [0.166, 8.708, 23.853], [0.96, 1.583, 18.462], [1.835, 5.298, 20.209], [8.798, 2.97, 19.827], [4.84, 0.523, 18.77], [4.152, 5.603, 19.125], [3.013, 10.458, 21.842], [5.414, 8.706, 23.856], [6.942, 9.283, 16.291], [9.518, 3.457, 23.431], [4.721, 6.286, 14.874], [1.6, 5.212, 22.329], [2.222, 3.166, 18.04], [7.189, 1.682, 20.245], [5.182, 3.598, 16.866], [1.603, 1.709, 22.328], [0.482, 6.96, 22.038], [2.938, 6.817, 17.302], [6.853, 1.707, 22.336], [4.933, 3.088, 19.535], [0.993, 1.543, 16.442], [5.752, 8.138, 15.272], [8.765, 6.477, 19.894], [5.738, 3.458, 22.044], [9.884, 1.128, 19.803], [1.602, 8.71, 22.326], [0.487, 10.459, 22.037], [0.165, 5.209, 23.853], [5.411, 5.208, 23.857], [1.759, 8.77, 20.232], [6.068, 2.044, 18.325], [9.516, 6.958, 23.43], [8.264, 10.451, 21.85], [6.933, 5.68, 20.13], [1.163, 9.737, 15.033], [7.786, 0.718, 18.127], [3.33, 10.231, 19.723], [3.011, 3.46, 21.847], [9.521, 10.455, 23.43], [8.224, 5.21, 23.804], [8.227, 1.71, 23.805], [2.39, 7.056, 19.348], [2.971, 5.213, 23.8], [2.818, 4.745, 15.896], [1.712, 6.959, 14.665], [6.852, 8.708, 22.334], [3.006, 6.967, 21.844], [0.486, 3.46, 22.038], [2.974, 1.71, 23.799], [4.263, 6.959, 23.429], [5.415, 1.707, 23.856], [5.666, 7.105, 19.344], [8.363, 0.615, 14.251], [8.224, 8.707, 23.807], [8.18, 0.163, 16.2], [6.93, 8.63, 20.135], [1.438, 6.274, 16.282], [9.092, 4.276, 17.16], [6.357, 1.492, 16.175], [10.028, 7.242, 15.894], [8.785, 6.433, 17.838], [8.734, 3.405, 15.638], [9.393, 8.399, 19.265], [0.939, 3.321, 14.367], [7.057, 0.004, 12.965], [9.738, 3.716, 14.037], [9.453, 5.488, 14.023], [7.403, 6.799, 15.211], [0.602, 8.323, 14.134], [1.75, 3.228, 15.995], [4.104, 8.324, 19.534], [0.768, 7.281, 17.973], [9.64, 3.009, 12.34], [10.005, 2.996, 18.142], [5.741, 6.942, 17.384], [4.098, 9.282, 15.721], [5.159, 2.505, 15.308], [4.433, 5.484, 16.878], [7.644, 3.624, 18.291]]}, "structure_after_r2SCAN": {"cell_angstrom": [10.5, 10.5, 29.0], "elements": "O Si Si Si O O O Si O O O Si Si O Si O Si Si Si O Si O O Si O O O Si Si O O O O O Si O O Si O O Si O O O O Si O O Si O O O O Si O Si O O O Si Si O O Si O O O O O O O O Hf O O Hf O O O O Hf O O Hf Hf O Hf O O O Hf O Hf O O O O O Hf O Hf O O O Hf O O Hf O O Hf Hf O O Hf O O O O Hf Hf O O O O Hf O Hf O O Hf O O O Hf O O O Hf O Hf O O Hf O Ti Ti O O O O O O Sn Ti O O Ti Ti O O O O O O Ti Sn O", "tags": "111000111110010001101110010110011100010110000011001010110000011100100001212122111212211222111112212121112212111121222211221111222212112222221121111111111111111111111111", "positions_angstrom": [[3.72, 2.487, 11.912], [4.304, 3.867, 11.319], [6.379, 7.404, 9.102], [1.159, 3.825, 5.932], [6.919, 7.622, 5.948], [6.469, 1.469, 6.169], [10.294, 4.118, 9.877], [9.164, 3.612, 10.933], [9.558, 9.18, 17.06], [7.52, 0.159, 11.067], [1.227, 8.506, 12.419], [8.874, 3.632, 6.257], [10.361, 4.846, 8.433], [5.431, 1.062, 13.319], [3.841, 4.795, 5.736], [1.033, 4.197, 7.519], [7.846, 0.888, 6.846], [8.236, 1.05, 9.932], [4.347, 9.513, 9.993], [4.77, 3.497, 5.337], [6.836, 5.282, 11.396], [9.819, 0.822, 9.992], [9.363, 7.913, 13.702], [8.081, 8.376, 6.831], [1.217, 0.791, 8.169], [8.386, 4.926, 11.445], [1.856, 8.238, 7.349], [8.934, 6.685, 14.669], [0.503, 10.481, 9.35], [8.982, 2.022, 6.551], [10.392, 9.069, 8.801], [5.926, 3.944, 11.187], [3.919, 4.997, 12.44], [6.318, 5.901, 12.798], [2.26, 1.358, 7.066], [3.602, 4.779, 7.335], [3.718, 9.927, 8.559], [9.815, 7.621, 17.557], [2.317, 4.683, 5.143], [8.1, 2.64, 10.195], [4.208, 0.995, 12.224], [7.567, 8.204, 8.391], [1.594, 2.268, 5.917], [10.159, 4.002, 5.306], [4.715, 6.122, 5.414], [6.066, 3.047, 6.22], [0.452, 4.482, 16.501], [5.613, 8.592, 9.825], [0.318, 7.854, 7.825], [0.245, 6.421, 8.599], [3.348, 8.645, 10.924], [8.157, 9.908, 6.29], [1.543, 10.382, 10.568], [4.162, 3.597, 8.277], [2.983, 0.05, 12.75], [5.084, 5.19, 13.589], [7.372, 3.883, 5.696], [3.384, 2.216, 7.878], [7.768, 0.681, 8.432], [3.17, 9.232, 7.183], [5.41, 7.195, 6.424], [3.814, 4.031, 9.791], [6.73, 6.325, 10.201], [2.228, 9.503, 11.715], [5.585, 6.609, 7.939], [2.811, 0.039, 6.29], [4.74, 0.354, 10.826], [9.612, 7.793, 6.704], [8.996, 4.578, 7.58], [4.389, 8.449, 6.492], [5.712, 3.369, 7.792], [5.513, 3.728, 14.146], [4.354, 10.196, 23.392], [6.196, 8.745, 13.433], [5.826, 10.197, 22.007], [8.468, 9.94, 19.645], [3.062, 8.453, 23.764], [8.346, 6.695, 21.813], [2.253, 1.429, 20.11], [9.714, 4.559, 20.04], [2.713, -0.185, 15.964], [8.35, 3.196, 21.814], [2.302, 10.2, 17.977], [4.354, 3.196, 23.395], [6.938, 4.949, 22.298], [3.458, 1.718, 15.475], [3.224, 3.46, 19.696], [5.821, 6.697, 22.005], [0.255, 1.446, 23.815], [0.255, 8.447, 23.817], [1.037, 1.334, 18.416], [1.92, 5.044, 20.172], [8.876, 2.726, 19.787], [4.927, 0.29, 18.758], [4.22, 5.378, 19.096], [3.101, 10.197, 21.806], [5.502, 8.445, 23.82], [6.979, 9.118, 16.223], [9.606, 3.196, 23.395], [4.758, 6.113, 14.888], [1.688, 4.951, 22.293], [2.295, 2.911, 17.997], [7.269, 1.434, 20.209], [5.251, 3.417, 16.842], [1.691, 1.448, 22.292], [0.57, 6.7, 22.002], [3.004, 6.61, 17.281], [6.941, 1.446, 22.3], [5.013, 2.88, 19.504], [1.042, 1.325, 16.393], [5.813, 7.965, 15.201], [8.841, 6.222, 19.861], [5.826, 3.197, 22.008], [9.958, 0.878, 19.762], [1.69, 8.449, 22.29], [0.575, 10.198, 22.001], [0.253, 4.948, 23.818], [5.5, 4.948, 23.821], [1.828, 8.52, 20.193], [6.134, 1.821, 18.302], [9.604, 6.697, 23.394], [8.352, 10.19, 21.814], [7.01, 5.434, 20.096], [1.212, 9.482, 15.048], [7.859, 0.508, 18.091], [3.406, 9.986, 19.683], [3.099, 3.199, 21.811], [9.609, 10.194, 23.394], [8.312, 4.949, 23.768], [8.315, 1.449, 23.769], [2.471, 6.811, 19.326], [3.059, 4.953, 23.764], [2.878, 4.536, 15.901], [1.761, 6.704, 14.62], [6.94, 8.447, 22.298], [3.094, 6.706, 21.808], [0.574, 3.199, 22.002], [3.062, 1.45, 23.763], [4.351, 6.698, 23.393], [5.503, 1.446, 23.82], [5.743, 6.868, 19.314], [8.392, 0.447, 14.208], [8.312, 8.446, 23.771], [8.233, -0.027, 16.165], [7.011, 8.383, 20.1], [1.483, 6.054, 16.264], [9.165, 4.028, 17.121], [6.418, 1.305, 16.152], [10.095, 7.019, 15.891], [8.848, 6.183, 17.811], [8.816, 3.133, 15.611], [9.475, 8.147, 19.256], [1.047, 3.117, 14.315], [7.068, -0.117, 12.927], [9.836, 3.523, 14.032], [9.508, 5.286, 14.037], [7.461, 6.629, 15.186], [0.69, 8.095, 14.082], [1.839, 2.996, 15.951], [4.182, 8.088, 19.515], [0.828, 7.034, 17.953], [9.682, 2.923, 12.309], [10.097, 2.775, 18.121], [5.809, 6.751, 17.357], [4.161, 9.09, 15.662], [5.224, 2.334, 15.288], [4.504, 5.295, 16.855], [7.729, 3.385, 18.256]]}, "run_times": ["melt and quench of 2 cells with the learned potential PET-MAD, 64 runs (168 atoms): 2,200 to 5,316 s each on 4 vCPUs (AMD EPYC, Intel Xeon).", "r²SCAN relaxation, 128 runs (168 atoms): 105 to 1,274 s each on 16 vCPUs (AMD EPYC, Intel Xeon).", "HSE06 single point, 4 runs (168 atoms): 670 to 1,073 s each on 16 vCPUs (AMD EPYC, Intel Xeon)."]}